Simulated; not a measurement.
{"formula": "Sr2CuN2", "space_group": "I4/mmm", "property": "magnetic moments under pressure", "method": {"name": "r²SCAN, from cells of slightly less and more volume with the shape and atoms relaxed, at 0 K", "program": "dft", "known_error": "In our tests of r²SCAN on three strongly magnetic metals, the net moment's fall with pressure was within 12% of the measured one in two of them, but three times too small in YFe₂, and in 29 crystals whose d ln m/d ln V was 1 or more, another meta-GGA found no magnetic order in half, and typically differed by a factor of two in the rest."}, "notes": ["The remaining notes are on the crystal's structure and ground state.", "r²SCAN can give a metal moments that are too large, or that the real one lacks, and can choose the wrong order."], "caution": "The crystal's structure or ground state is in some doubt; see the notes after the results.", "structure": {"cell": {"a": 3.804, "c": 12.627}, "sites": [["Sr", "4e", 0, 0, 0.3478], ["Cu", "2a", 0, 0, 0], ["N", "4e", 0, 0, 0.1418]], "relaxed_in": "r²SCAN", "starting_structure": "a calculated one from the Materials Project"}, "values": {"log_moment_slope_with_log_volume": 0.15, "hydrostatic_bulk_modulus_GPa": 75.0}, "ground_state": {"method": "r²SCAN", "program": "dft", "energy_above_hull_meV_per_atom": 42, "magnetic_order": "antiferromagnetic", "kind_of_order_is_decided_in_this_method": false}, "notes_on_the_results": {"notes": ["With 2% less and more volume (steps of 0.02 in ln V), and the shape and atoms relaxed, in the same magnetic order, the pressure changes by +1.57 and −1.43 GPa, which is a bulk modulus of 75.0 GPa. Each 1% of volume changes a by 0.38% and c by 0.24%.", "The integral of the spin density's size, which is 0.24 μB per atom, changes by −0.30% when squeezed and by +0.30% when stretched, so d ln m/d ln V is 0.15.", "The remaining notes are on the crystal's structure and ground state.", "The magnetic order is undecided, since the lowest states are too close to rank with confidence."]}, "run_times": {"this_property": ["r²SCAN relaxation in a fixed cell, 5 runs (10 atoms, 486 k-points, spin-polarised): from 10 s (3 steps) to 52 s (4 steps) on 16 vCPUs, summing to 1.8 min."]}}